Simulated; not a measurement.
{"formula": "Na2ZnPH", "space_group": "P2_1/m", "property": "orbital make-up of the electronic states", "method": {"name": "r²SCAN, with Löwdin's projections of the states", "program": "our DFT code", "known_error": "In our tests on 61 crystals, our DFT code and VASP agreed within 0.05 eV on a centre and 1 point on a share nine times in ten, but another choice of orbitals often changes a share by 10 to 60% of itself, and typically moves a centre by 0.1 eV, or by 0.3 for an early metal's d and 0.7 for a metal's p."}, "notes": ["Our DFT code projects the states on free atoms' orbitals, made orthogonal by Löwdin's method, and our own script averages over energy, so counts and shares are approximate.", "A shell's centre is the mean energy of the middle 80% of its filled states, over all its element's atoms, and its marks are the means around their 10% and 90% points. Its count includes its share of the bonds, so a formally empty shell has one too.", "In our tests against measurement (in arXiv:1505.05245 and arXiv:2007.11150), r²SCAN put the d states of Zn and Cd 1.6 to 3.2 eV too high.", "Energies are from the valence-band top, and states are counted down to −12 eV, or −17 for Zn 3d and P 3p. A shell may have gaps between its marks, so its centre is a mean and needn't be a level. Weight in a distant band can pull a mark far out, and the centre too.", "The shares of the highest filled and the lowest empty state are means over any states that are degenerate with them. Those within 0.3 eV can differ, since a flatter band nearby can outweigh that state.", "The remaining notes are on the crystal's structure and ground state.", "The gap in r²SCAN is typically 20 to 30% too narrow, by our tests."], "caution": "Some of these results are doubtful; see the notes after them.", "structure": {"cell": {"a": 6.254, "b": 4.001, "c": 7.098, "beta": 107.52}, "sites": [["Na", "2e", 0.1117, 0.25, 0.3771], ["Na", "2e", 0.2639, 0.25, 0.9544], ["Zn", "2e", 0.5717, 0.25, 0.668], ["P", "2e", 0.6369, 0.25, 0.3227], ["H", "2e", 0.8398, 0.25, 0.8301]], "relaxed_in": "r²SCAN", "starting_structure": "a calculated one from the Alexandria database"}, "values": {"filled_shells": {"Zn 3d": {"electrons_per_atom": 10.0, "centre_eV": -6.98, "lower_mark_eV": -7.2, "upper_mark_eV": -6.5}, "P 3p": {"electrons_per_atom": 4.8, "centre_eV": -1.87, "lower_mark_eV": -4.7, "upper_mark_eV": -0.6}, "H 1s": {"electrons_per_atom": 1.6, "centre_eV": -3.89, "lower_mark_eV": -6.5, "upper_mark_eV": -1.1}}, "shares_within_0.3_eV_of_the_valence_band_top_percent": {"P 3p": 89, "Zn 3d": 4, "H 1s": 1, "the rest": 6}, "shares_within_0.3_eV_of_the_conduction_band_bottom_percent": {"P 3p": 5, "H 1s": 1, "the rest": 95}, "shares_of_the_highest_filled_state_percent": {"P 3p": 91, "Zn 3d": 4, "the rest": 4}, "shares_of_the_lowest_empty_state_percent": {"P 3p": 3, "the rest": 96}}, "ground_state": {"method": "r²SCAN", "program": "our DFT code", "energy_above_hull_meV_per_atom": 17, "magnetic_order": "none"}, "notes_on_the_results": {"notes": ["The rest of the states lies in shells that aren't named, such as most elements' outer s, or in no orbital, as between the atoms. At the conduction-band bottom it is so large that the named shells are a poor description. Most metals' empty p shells aren't projected on, so their neighbours' counts and shares take in part of that weight."]}, "run_times": {"this_property": ["Our DFT code, r²SCAN single point with density of states (10 atoms, 120 k-points, 1,120-point k-mesh for the density of states): 14 s on 16 vCPUs (AMD EPYC)."]}}